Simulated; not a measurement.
{"formula": "MgAl2O4", "space_group": "Fd-3m", "property": "a dopant's or impurity's charge states, levels and formation energy", "of": {"defect": "Er on Al's site"}, "series": ["Guests on Al's site in MgAl2O4 (Fd-3m)", "Er on Al's site in different crystals"], "results": {"r²SCAN": {"method": {"name": "r²SCAN supercell at one k-point, searched from several starting structures in PBEsol, corrected for its size, and set against HSE06's band edges, with the energies of the states that are stable or nearly so from a larger supercell of 182 atoms, with the 4f electrons of Er held in the core, as many as Er³⁺ has", "program": "VASP 6.6.1 for the supercells and the alignment of the band edges, and our DFT code for the host's permittivities, gap in HSE06 and competing phases, with our own scripts for the search, the relaxations and the size correction", "known_error": "As it's run here, against 16 measured levels of s and p elements on a site (12 in Si or Ge), this method was 0.09 eV off on average, or 7% of the gap (34% at worst), where guessing mid-gap is 31% off. That passed our mark. It gave no value for 2 more. The tests of the method as it's run here weren't blind: the calculation, and our rules for which values count, were refined after results on those cases had been seen, though nothing was fitted to them. Any level at which the 4f shell of Er gains or loses an electron is missing, and so is any charge that needs one. Formation energies were checked only for 8 interstitial 3d metals in Si, and were 0.43 eV (16%) from measured ones on average, and mostly too low.", "formation_energies": "They are VASP's, all raised by 0.46 eV, which is our DFT code's difference from it on single points at a charge of 0, each with its own elements. That is because VASP's PAW files here are lighter. The codes' difference can change with the guest's valence and bonds, so at another charge most of that shift may not apply."}, "values": {"host_band_gap_in_HSE06_eV": 7.18, "stable_charges": [0], "transition_levels": [], "formation_energy_with_fermi_level_at_valence_band_top_eV": {"0": 2.17, "-1": 9.88}, "formation_energy_with_fermi_level_in_mid_gap_eV": 2.17, "growth_for_these_energies": {"favours_the_defect": "most", "chemical_potentials_from_elements_at_0_K_eV": {"Er": -1.45, "Al": -0.13}, "in_equilibrium_with": ["solid MgO from the Materials Project", "solid Er₃Al₅O₁₂ from the Materials Project"]}}, "bader_charges": {"method": "Bader's partition of r²SCAN's density in our DFT code, on VASP's structures and spins, in units of e. They are usually much smaller than formal charges.", "by_the_cell's_charge": {"0": {"guest": 2.12, "atom_that_it_replaces": 2.59, "nearest_neighbours": [{"element": "O", "count": 6, "mean_charge": -1.66, "in_the_perfect_crystal": -1.73}]}}}, "second_code": {"method": "Our DFT code repeated the stable states in r²SCAN as single points on VASP's structures and spins, with its own PAW files and its own energies of the elements. It then searched each for a lower electronic state, with the spin free and the atoms held. The structures, the band edges, any change in a larger supercell and any hydrogen-like estimate are taken from the first calculation, so those aren't checked. For a localised carrier only the closed shell at its structure was repeated, since its energy is taken from that.", "formation_energy_from_the_elements_in_mid_gap": {"VASP_eV": 0.4, "dft_eV": 0.85, "difference_as_percent": 113.7}, "search_by_charge": {"0": "It found no state more than 0.05 eV lower."}}}, "HSE06": {"method": {"name": "HSE06 supercell at one k-point, with the atoms relaxed from where r²SCAN left them after a search in PBEsol, and also from where the other hybrid did, and corrected for its size, with r²SCAN's changes of energy in a larger supercell of 182 atoms, with the 4f electrons of Er held in the core, as many as Er³⁺ has", "program": "Our DFT code, after the semilocal runs in VASP 6.6.1, with our own scripts for the search, the relaxations and the size correction", "known_error": "As it's run here, against 18 measured levels of s and p elements on a site (13 in Si or Ge), this method was 0.08 eV off on average, or 9% of the gap (36% at worst), and mostly too high, where guessing mid-gap is 32% off. That passed our mark. The tests of the method as it's run here weren't blind: the calculation, and our rules for which values count, were refined after results on those cases had been seen, though nothing was fitted to them. Any level at which the 4f shell of Er gains or loses an electron is missing, and so is any charge that needs one."}, "values": {"stable_charges": null, "transition_levels": null}}, "DD-RSH-CAM": {"method": {"name": "DD-RSH-CAM supercell at one k-point, with the atoms relaxed from where r²SCAN left them after a search in PBEsol, and corrected for its size, with r²SCAN's changes of energy in a larger supercell of 182 atoms, with the 4f electrons of Er held in the core, as many as Er³⁺ has", "program": "Our DFT code, after the semilocal runs in VASP 6.6.1, with our own scripts for the search, the relaxations and the size correction", "known_error": "As it's run here, against 16 measured levels of s and p elements on a site (13 in Si or Ge), this method was 0.10 eV off on average, or 10% of the gap (42% at worst), and mostly too high, where guessing mid-gap is 31% off. That passed our mark. It gave no value for 2 more. The tests of the method as it's run here weren't blind: the calculation, and our rules for which values count, were refined after results on those cases had been seen, though nothing was fitted to them. Any level at which the 4f shell of Er gains or loses an electron is missing, and so is any charge that needs one."}, "values": {"host_band_gap_eV": 9.23, "stable_charges": null, "transition_levels": [{"charges": "+1/0", "above_valence_band_eV": null, "below_conduction_band_eV": null}, {"charges": "0/-1", "above_valence_band_eV": 9.05, "below_conduction_band_eV": 0.18}, {"charges": "-1/-2", "above_valence_band_eV": 9.13, "below_conduction_band_eV": 0.11}]}}}, "agreement": "This defect has no settled list of stable charges in HSE06 or DD-RSH-CAM, so the functionals aren't compared on those, or on whether it has donor or acceptor levels. No level has a value in two of them. Levels that aren't settled in HSE06 and DD-RSH-CAM are left out of this comparison, and may differ more. These results aren't independent: the hybrids start from r²SCAN's structures and spins, or from each other's, and try no other charge, and r²SCAN takes HSE06's band edges. At a charge of −2 their spins differ, with a net moment of 2 μB in r²SCAN, 0 μB in HSE06 and 0 μB in DD-RSH-CAM.", "formation_energy_from_the_elements_in_mid_gap": {"about": "The guest comes from its element at 0 K, and any atom that it replaces returns to its own, so no compound limits their chemical potentials. The Fermi level is in the middle of HSE06's gap, and each method has its own lowest charge there. The elements have r²SCAN's structures and magnetic orders in each method, but for weak moments and moves worth under 0.05 eV, and any change that r²SCAN found in a larger supercell is added in each. Unless it's noted otherwise, the r²SCAN and rev-vdW-DF2 values are VASP's, shifted by our DFT code's difference from it on single points in r²SCAN. The HSE06 value comes from the same code and supercells as its levels, with no dispersion forces. The rev-vdW-DF2 value comes from single points in VASP on r²SCAN's structures and spins, at each charge within 0.5 eV of the lowest in r²SCAN. HSE06's and rev-vdW-DF2's formation energies haven't been checked against measurements. The shift of VASP's values is 0.46 eV upwards. The 4f electrons of Er are held in the core, in the metal too, which may move all these values alike by some tenths of an eV.", "r²SCAN": {"program": "VASP, shifted towards our DFT code", "charge": 0, "energy_eV": 0.85}, "HSE06": {"no_value": "It isn't settled in this method."}, "rev-vdW-DF2": {"program": "VASP, shifted towards our DFT code", "charge": 0, "energy_eV": 1.1}, "agreement": {"on_the_sign": "they agree", "spread_eV": 0.25, "spread_as_percent_of_the_mean_size": 26}}, "explaining_quantities": {"about": "These are for the first supercell, and the charges that came out stable, except those whose energy is only an estimate. Each functional relaxes from the last one's structure, and stops once it's predicted to gain under 8 meV more (16 in r²SCAN, after its first step), so distances may be a few hundredths of an Å off its own minimum, or still the last one's. One k-point can split bonds that should be equal, by as much as 6% for a soft centre in a narrow gap, and so a splitting of that size doesn't show a real distortion. A guest's move off its site may be false too. Orbitals are Kohn–Sham ones at the supercell's one k-point, which misses the band edges, and count from that functional's own valence-band top with no correction for the cell's charge, so they aren't transition levels. The nearest atoms needn't all be bonded.", "host_band_edges_on_r²SCAN's_structure_with_the_mean_potentials_aligned": {"r²SCAN": {"valence_band_top_eV": 0.0, "conduction_band_bottom_eV": 6.2}, "HSE06": {"valence_band_top_eV": -0.86, "conduction_band_bottom_eV": 6.32}}, "host_static_permittivity_in_r²SCAN_principal_values": [8.0, 8.0, 8.0], "r²SCAN": {"moments_and_shares": "within VASP's atomic spheres", "nearest_atoms_of_the_replaced_atom_Å": {"O": [1.92, 1.92, 1.92, 1.92, 1.92, 1.92]}, "by_charge": {"+1": {"is_settled": false, "nearest_atoms_Å": {"O": [2.1, 2.14, 2.15, 2.16, 2.16, 2.19]}, "guest_off_its_site_Å": 0.02, "largest_move_of_a_host_atom_Å": 0.27, "percent_of_the_trapped_carrier_on_the_guest": 17}, "0": {"no_atom_moved_in_this_functional": true, "nearest_atoms_Å": {"O": [2.15, 2.15, 2.15, 2.15, 2.16, 2.16]}, "guest_off_its_site_Å": 0.0, "largest_move_of_a_host_atom_Å": 0.26, "the_cell's_moment_μB": 0, "highest_filled_orbital": {"eV": 0.04, "percent_on_the_guest": 8}, "lowest_empty_orbital": {"eV": 6.77, "percent_on_the_guest": 23}}}}, "HSE06": {"moments_and_shares": "Hirshfeld's and Voronoi's, in our DFT code", "nearest_atoms_of_the_replaced_atom_Å": {"O": [1.92, 1.92, 1.92, 1.92, 1.92, 1.92]}, "by_charge": {"0": {"is_settled": false, "nearest_atoms_Å": {"O": [2.17, 2.17, 2.17, 2.17, 2.17, 2.18]}, "guest_off_its_site_Å": 0.0, "largest_move_of_a_host_atom_Å": 0.27, "the_cell's_moment_μB": 0, "highest_filled_orbital": {"eV": 0.03, "percent_on_the_guest": 2}, "lowest_empty_orbital": {"eV": 7.74, "percent_on_the_guest": 10}}}}, "DD-RSH-CAM": {"moments_and_shares": "Hirshfeld's and Voronoi's, in our DFT code", "nearest_atoms_of_the_replaced_atom_Å": {"O": [1.91, 1.91, 1.91, 1.91, 1.91, 1.91]}, "by_charge": {"+2": {"is_settled": false, "nearest_atoms_Å": {"O": [2.08, 2.08, 2.17, 2.18, 2.18, 2.18]}, "guest_off_its_site_Å": 0.36, "largest_move_of_a_host_atom_Å": 0.83, "the_cell's_moment_μB": 0, "highest_filled_orbital": {"eV": -0.17, "percent_on_the_guest": 0}, "lowest_empty_orbital": {"eV": 8.36, "percent_on_the_guest": 1}}, "+1": {"is_settled": false, "nearest_atoms_Å": {"O": [2.08, 2.16, 2.16, 2.17, 2.17, 2.31]}, "guest_off_its_site_Å": 0.07, "largest_move_of_a_host_atom_Å": 0.34, "the_cell's_moment_μB": 1, "moment_on_the_guest_μB": 0.04, "highest_filled_orbital": {"eV": -0.13, "percent_on_the_guest": 0}, "lowest_empty_orbital": {"eV": 4.1, "percent_on_the_guest": 5}}, "0": {"is_settled": false, "nearest_atoms_Å": {"O": [2.17, 2.17, 2.17, 2.17, 2.18, 2.18]}, "guest_off_its_site_Å": 0.0, "largest_move_of_a_host_atom_Å": 0.28, "the_cell's_moment_μB": 0, "highest_filled_orbital": {"eV": 0.01, "percent_on_the_guest": 1}, "lowest_empty_orbital": {"eV": 9.86, "percent_on_the_guest": 9}}, "-1": {"is_settled": false, "nearest_atoms_Å": {"O": [2.22, 2.22, 2.22, 2.22, 2.24, 2.24]}, "guest_off_its_site_Å": 0.0, "largest_move_of_a_host_atom_Å": 0.36, "the_cell's_moment_μB": 1, "moment_on_the_guest_μB": 0.32, "highest_filled_orbital": {"eV": 7.6, "percent_on_the_guest": 25}, "lowest_empty_orbital": {"eV": 9.81, "percent_on_the_guest": 11}}, "-2": {"is_settled": false, "nearest_atoms_Å": {"O": [2.22, 2.22, 2.26, 2.26, 2.31, 2.34]}, "guest_off_its_site_Å": 0.26, "largest_move_of_a_host_atom_Å": 0.64, "the_cell's_moment_μB": 0, "highest_filled_orbital": {"eV": 6.89, "percent_on_the_guest": 24}, "lowest_empty_orbital": {"eV": 10.24, "percent_on_the_guest": 8}}}}}, "structure": {"host": {"relaxed_in": "r²SCAN", "relaxed_by": "our DFT code", "origin_choice": 2, "cell": {"a": 8.085}, "sites": [["Mg", "8a", 0.125, 0.125, 0.125], ["Al", "16d", 0.5, 0.5, 0.5], ["O", "32e", 0.2636, 0.2636, 0.2636]], "starting_structure": "a measured one from the Crystallography Open Database"}, "defect_in_r²SCAN": {"supercell_vectors_Å": [[-8.085, -4.042, 4.042], [-4.042, 4.042, 8.085], [-4.042, 8.085, -4.042]], "the_16_nearest_atoms_from_the_guest_by_charge_Å": {"+1, not settled": [["O", 0.16, 0.17, 2.09], ["O", 2.13, 0.18, 0.16], ["O", 0.18, 2.14, 0.17], ["O", -2.14, -0.19, -0.21], ["O", -0.19, -2.14, -0.21], ["O", -0.18, -0.2, -2.18], ["Al", 2.11, 0.04, 2.06], ["Al", 0.03, 2.12, 2.07], ["Al", 2.1, 2.09, 0.03], ["Al", -2.11, -2.1, -0.06], ["Al", -2.17, -0.06, -2.08], ["Al", -0.06, -2.18, -2.09], ["O", 1.94, 1.94, 1.94], ["Mg", -3.08, 1.02, 0.99], ["Mg", 1.01, -3.07, 1.0], ["Mg", 3.07, -1.04, -1.03]], "0": [["O", 0.19, 0.19, 2.13], ["O", -0.19, -0.18, -2.14], ["O", 2.14, 0.19, 0.19], ["O", -2.14, -0.18, -0.19], ["O", -0.19, -2.14, -0.19], ["O", 0.19, 2.14, 0.19], ["Al", 2.09, 0.06, 2.09], ["Al", -2.09, -0.05, -2.09], ["Al", -0.05, -2.09, -2.1], ["Al", -2.1, -2.09, -0.05], ["Al", 0.05, 2.09, 2.1], ["Al", 2.1, 2.09, 0.05], ["Mg", 1.02, -3.06, 1.02], ["Mg", 3.06, -1.02, -1.01], ["Mg", -1.01, -1.02, 3.06], ["Mg", 1.01, 1.03, -3.06]]}}}, "notes": {"on all the methods": ["Charges from +2 to −2 were calculated, in a supercell of 84 atoms whose images lie 9.9 Å apart. There, at one mean-value k-point, away from Γ, VASP relaxed 25 defect structures with PBEsol, and then, with r²SCAN, the best at each charge that the defect held. A relaxation stops, often at its first step in the second functional, once it is predicted to gain under 4 meV more in the first or 8 meV in the second (16 after its first step), and that gain is counted. One that runs out of steps may have up to 50 meV left. The size correction (after Kumagai and Oba) uses a static permittivity of 8.0. Of the structures in PBEsol, 4 began from random distortions, at a charge of 0. Where PBEsol left other forms near the best there, the lowest few were relaxed in r²SCAN too. Last, two in PBEsol began from the best structure of a nearby charge. That stage found no clearly lower state that is counted.", "An electron that might trap itself beside it wasn't sought.", "Every value leaves out spin–orbit coupling, which in r²SCAN hardly changes the host's gap.", "The host was relaxed with its symmetry kept. On a coarser k-mesh that both codes took, VASP's gap with the supercell's PAW files differs from our DFT code's in HSE06 by −0.018 eV (−0.3%), and in DD-RSH-CAM by −0.079 eV (−0.9%). The conduction-band bottom is set by our DFT code's gap, so depths below it from VASP's cells would change by as much against VASP's own.", "DD-RSH-CAM's share of exact exchange comes from the electronic permittivity in r²SCAN, and wasn't made self-consistent. Fitted to the screening in the random-phase approximation on r²SCAN's bands, its inverse range is 1.50 Å⁻¹.", "The search can still miss a lower structure. In 91 settled defects of a random sample, twelve further random starting structures at each charge that they held lowered the least energy at some Fermi level by over 0.1 eV in 11, in r²SCAN's first supercell. The median of those falls was 0.4 eV (17% of the gap), and the largest 1.9 eV. Counting unstable charges too, 27 of 424 states fell by over 0.1 eV. This record's values include no such further random structures.", "To scale any error here, 0.1 eV is 1.4% of this crystal's gap in HSE06. The tests and other runs of ours that the methods' notes cite mostly used earlier builds of the programs."], "on r²SCAN": ["Aligned by the mean electrostatic potential, HSE06's valence-band top lies 0.86 eV below r²SCAN's, and its conduction-band bottom 0.11 eV above r²SCAN's, whose gap is 6.20 eV with the supercell's settings. Unless it is said below, a deep level stays put while those edges move, so its depth changes by that edge's shift.", "With r²SCAN, VASP also relaxed the states that are stable or nearly so in a larger supercell, of 182 atoms whose images lie 12.8 Å apart, and corrected them likewise. That changed their energies by −0.11 eV at +1 with the hole trapped, −0.12 eV at +1 with the hole trapped in another way and −0.11 eV at 0. The results include those changes, while the structures are the first cell's. Any other charge takes the change of the nearest one that was repeated without a trapped carrier. Counting from the valence-band top, the first cell alone gave (+1/0) at 0.76 eV. Not all of that is settled. A still larger cell might move the formation energy by up to as much again, either way.", "At a charge of 0, it has 6 O at 2.15 Å, where Al had 6 O at 1.92 Å. At a charge of +1 the defect has the localised hole. 47% of its orbital is on one O, with 17% on one Er and 15% on another O nearby. The first O's 2 bonds to Al, of 1.91 Å, lengthen by 0.08 Å, its bond to Mg, of 1.94 Å, lengthens by 0.07 Å, and its bond to Er, of 2.15 Å, lengthens by 0.04 Å.", "The following capture's numbers are only for information, and aren't settled, since the energy of one of its two charges isn't. At a charge of +1 the defect can capture an electron from the conduction-band bottom, which frees 6.42 eV. The atoms then move, by 1.1 amu^½ Å in mass-weighted distance, and give 1.03 eV to phonons, so the emission peaks at 5.39 eV. That relaxation includes its change of +0.14 eV from the first supercell to the larger one in r²SCAN. Of the first supercell's 0.89 eV, 0.44 eV is the correction for the cell's size, mostly for the ions' polarisation beyond it. The motion and its forces are only those within the cell. By the forces that set off that motion, the phonons' mean energy is 74 meV, and so the Huang–Rhys factor is 14. That makes the band 0.65 eV wide at half its height in the cold, and 0.69 eV at 300 K. The two states' parabolas cross 7.0 eV up, which is the classical barrier to capture without light. Any error in HSE06's gap passes into these energies.", "The 4f electrons of Er are held in the core, so any band edge, level or trapping that they would bring is left out.", "A hole traps itself beside it by 0.76 eV, and in the perfect crystal by 0.67 eV, so the defect hardly binds it, and the energy and levels at a charge of +1 aren't counted.", "These numbers aren't settled, and are only for information. With the Fermi level at the valence-band top, the formation energy came out at 2.80 eV at a charge of +2 and 1.41 eV at +1. A localised carrier's energy is from an orbital of the distorted cell without it, and moves with its band edge from r²SCAN to HSE06. Counted from the valence-band top, the runs put the level (+1/0) at 0.76 eV.", "With the Fermi level at the valence-band top, the formation energy is 17.84 eV at a charge of −2. By these runs that charge is never stable, and in a larger cell the defect may not keep it.", "O₂ is taken as no richer than at 1000 K and 1 bar, and all else is at 0 K.", "HSE06 often makes so wide a gap too narrow, by a few tenths of an eV or, in the widest, by over 2 eV, so levels may lie further from one edge or both than is given, and one just inside the true gap may be missed. The edges' error also passes into the formation energies of charged states, and of those with a shallow or localised carrier.", "The chemical potentials rest on energies at 0 K in r²SCAN, by our DFT code, of the elements, the host and any competing phases, each relaxed within its symmetry and searched for lower magnetic states in small cells. Those phases were picked from lists of known and predicted crystals by earlier calculations and learned potentials' estimates, so one may have been missed. Unmeasured cells that seem to be only the host with a little of the guest weren't counted.", "The formation energy depends only on the difference between the two chemical potentials, and other pairs may give the same.", "In our DFT code's runs too the 4f electrons of Er were held in the core, which can put a potential that is counted from the metal some tenths of an eV off.", "Only the nearest neighbours are listed, so longer bonds may be left out."], "on HSE06": ["Our DFT code then relaxed the perfect cell and seven of the defect's structures in HSE06, on the same lattice. The perfect cell's atoms hardly moved. The valence-band top and the gap of 7.18 eV are HSE06's by our DFT code for the crystal's own cell, whose atoms were relaxed likewise, but on a k-mesh and with its symmetry kept. That hardly changed the gap.", "At each structure's end our DFT code searched for a lower electronic state, with the net spin free. The atoms were held in that search, so it can miss a state that is lower only once they have moved. At a charge of −2 the state that counts is that search's, with opposed moments and no net spin, and lies 0.13 eV below the state with two unpaired electrons from which the search began, which is part of its gain on relaxing.", "At a charge of +1 the defect was also relaxed from the structure and spin that it has in DD-RSH-CAM, which gave no clearly lower state that it holds tightly.", "With r²SCAN, VASP also relaxed the states that are stable or nearly so in a larger supercell, of 182 atoms whose images lie 12.8 Å apart, and corrected them likewise. That changed their energies by −0.12 eV at +1 and −0.11 eV at 0. HSE06 wasn't run in that cell, and its energies at those charges are given the same changes. Any other charge takes the change of the nearest one that was repeated without a trapped carrier. Where its own hole is spread and not trapped, that state takes the change of the one without it.", "Its levels in HSE06 aren't settled, since the study in r²SCAN, with self-interaction taken out, traps a hole on it, and the hybrid binds it less than that study does, and by under 0.6 eV if at all, starting from a structure from that study.", "Counting from the valence-band top, the study from r²SCAN's energies, in the same gap, has (+1/0) at 0.76 eV. That study's energy at a charge of +1 isn't plain r²SCAN's, whose self-interaction tends to spread a carrier. The trapped hole's energy is taken from its orbital, as calculated in the same structure without that carrier. Not all of that study's levels are settled.", "These further numbers aren't settled. By HSE06's own states, at +2, +1, 0, −1 and −2, (+1/0) lies 0.02 eV above the valence-band top."], "on DD-RSH-CAM": ["Our DFT code then relaxed the perfect cell and seven of the defect's structures in DD-RSH-CAM, on the same lattice. The perfect cell's atoms moved by up to 0.01 Å, which gained 0.05 eV, and the defect's structures were given the same moves beforehand. The valence-band top and the gap of 9.24 eV are DD-RSH-CAM's by our DFT code for the crystal's own cell, whose atoms were relaxed likewise, but on a k-mesh and with its symmetry kept. That narrowed the gap by 0.02 eV. DD-RSH-CAM's share of exact exchange falls from 100% at short range to 34% at long range, which is the inverse of the crystal's electronic permittivity, and is half way between at 0.3 Å.", "The study in r²SCAN has these doubts. A hole traps itself beside it by 0.76 eV, and in the perfect crystal by 0.67 eV, so the defect hardly binds it, and the energy and levels at a charge of +1 aren't counted. The hybrid started only from its structures, so a level beside a charge of +1 isn't settled here either.", "At a charge of +2, some of the holes are in a bond between the host's own O atoms. In DD-RSH-CAM the lowest such bond that we found in the perfect crystal, calculated likewise, has its own level (+2/0) 1.51 eV above the valence-band top. The defect's state in DD-RSH-CAM lies 0.67 eV higher than it would with such holes in such bonds far away (by that bond's energy in the first supercell), so they are taken as the host's, and that method counts no charge from +2 up. Whether a charge more positive than +1 is stable isn't known.", "At each structure's end our DFT code searched for a lower electronic state, with the net spin free. The atoms were held in that search, so it can miss a state that is lower only once they have moved. At a charge of −2 the state that counts is that search's, with opposed moments and no net spin, and lies 0.12 eV below the state with two unpaired electrons from which the search began, which is part of its gain on relaxing.", "With r²SCAN, VASP also relaxed the states that are stable or nearly so in a larger supercell, of 182 atoms whose images lie 12.8 Å apart, and corrected them likewise. That changed their energies by −0.12 eV at +1 and −0.11 eV at 0. DD-RSH-CAM wasn't run in that cell, and its energies at those charges are given the same changes. Any other charge takes the change of the nearest one that was repeated without a trapped carrier. Where its own hole is spread and not trapped, that state takes the change of the one without it.", "As the Fermi level rises through the gap, the defect's charge seems to go from +2 to +1, then 0, then −1, then −2. (+2/+1) isn't settled, and came out 0.90 eV above the valence-band top and 8.34 eV below the conduction-band bottom. (+1/0) isn't settled, and came out 1.45 eV above the valence-band top and 7.78 eV below the conduction-band bottom. (0/−1) lies 9.05 eV above the valence-band top and 0.18 eV below the conduction-band bottom. (−1/−2) lies 9.13 eV above the valence-band top and 0.11 eV below the conduction-band bottom.", "Counting from the valence-band top, the study from r²SCAN's energies, in HSE06's gap of 7.2 eV, has (+1/0) at 0.76 eV. That puts (+1/0) 6.42 eV below HSE06's conduction-band bottom. That study's energy at a charge of +1 isn't plain r²SCAN's, whose self-interaction tends to spread a carrier. The trapped hole's energy is taken from its orbital, as calculated in the same structure without that carrier. Not all of that study's levels are settled.", "At a charge of 0, it has 6 O at 2.17 Å, where Al had 6 O at 1.91 Å. At a charge of +1, with one unpaired electron and 80% of the atoms' spin on one O, it has 6 O at 2.08 to 2.31 Å, where Al had 6 O at 1.91 Å. At a charge of −1, with one unpaired electron and 32% of the atoms' spin on one Er, it has 6 O at 2.23 Å, where Al had 6 O at 1.91 Å. At a charge of +2, it has 6 O at 2.08 to 2.18 Å, where Al had 6 O at 1.91 Å, and lies 0.4 Å off the site, and 2 O atoms have moved 0.8 Å off their sites, and two O have formed a bond of 1.46 Å. At a charge of −2, it has 6 O at 2.22 to 2.34 Å, where Al had 6 O at 1.91 Å, and lies 0.3 Å off the site.", "The defect's own relaxation in DD-RSH-CAM gained 0.11 eV at +2, 0.74 eV at +1, 0.04 eV at 0, 0.05 eV at −1 and 0.16 eV at −2. With self-interaction taken out, the study in r²SCAN traps a hole 0.76 eV from the valence-band top, at a charge of +1. Methods can differ by half an eV or more on such a carrier, even on one structure.", "The following capture's numbers are only for information, and aren't settled, since its level isn't. At a charge of +1 the defect can capture an electron from the conduction-band bottom, which frees 7.78 eV. The atoms then move, by 1.8 amu^½ Å in mass-weighted distance, and give 1.57 eV to phonons, so the emission peaks at 6.21 eV. Of that relaxation, 0.45 eV is the correction for the cell's size, mostly for the ions' polarisation beyond it. The motion and its forces are only those within the cell. By the forces that set off that motion, the phonons' mean energy is 72 meV, and so the Huang–Rhys factor is 22. That makes the band 0.79 eV wide at half its height in the cold, and 0.84 eV at 300 K. The two states' parabolas cross 6.1 eV up, which is the classical barrier to capture without light. Any error in DD-RSH-CAM's gap passes into these energies.", "The 4f electrons of Er are held in the core, so any band edge, level or trapping that they would bring is left out. That near the conduction-band bottom, and at so high a charge, (−1/−2) may not lie in the gap at all, given the error of the correction for the cell's size.", "The charge −1 is stable by only 0.04 eV, which is within this method's error, so it may not be stable at all. In our tests on oxides of Zn, Cd or main-group metals, DD-RSH-CAM's gap was usually wider than the measured one, in nine of them by 0.7 eV on average. So this gap may be too wide, and levels may lie nearer one edge or both than is given.", "The search can miss holes that are trapped on separate anions, and the hybrid was given a further start for them only where its notes say so, on one choice of atoms. So a state with several holes may lie lower than any here, by some tenths of an eV or more, which would move or add levels on the valence band's side.", "This Er has its usual valence at a charge of 0, so at −2 the last electrons may be trapped on the host's atoms beside it.", "This Er has no valence electron left to give once the defect's charge is 0, so at +2 the further holes are on the host's atoms.", "Only the nearest neighbours are listed, so longer bonds may be left out."]}, "run_times": ["HSE06 single point, with a search for lower states, in our DFT code (84 atoms): 163 s on 8 vCPUs (AMD EPYC).", "HSE06 relaxation, with a search for lower states, in our DFT code, 8 runs (84 atoms): 75 to 2,000 s each on 8 vCPUs (AMD EPYC, Intel Xeon).", "HSE06 band edges of the host in our DFT code (14 atoms): 12 s on 16 vCPUs (AMD EPYC).", "HSE06 relaxation of the host's own cell in our DFT code (14 atoms): 20 s on 8 vCPUs (AMD EPYC).", "HSE06 band edges of the host in our DFT code (14 atoms): 80 s on 8 vCPUs (Intel Xeon).", "DD-RSH-CAM single point, with a search for lower states, in our DFT code, 2 runs (84 atoms): 190 to 335 s each on 8 vCPUs (AMD EPYC).", "DD-RSH-CAM relaxation, with a search for lower states, in our DFT code, 8 runs (84 atoms): 305 to 4,063 s each on 8 vCPUs (AMD EPYC, Intel Xeon).", "DD-RSH-CAM band edges of the host in our DFT code (14 atoms): 18 s on 16 vCPUs (AMD EPYC).", "DD-RSH-CAM relaxation of the host's own cell in our DFT code (14 atoms): 108 s on 8 vCPUs (Intel Xeon).", "DD-RSH-CAM band edges of the host in our DFT code (14 atoms): 52 s on 8 vCPUs (AMD EPYC).", "r²SCAN single point, with a search for lower states, in our DFT code, 3 runs (84 atoms): 31 to 78 s each on 8 vCPUs (AMD EPYC, Intel Xeon).", "r²SCAN single point of a reference in our DFT code, 2 runs (1 to 2 atoms): 3 to 5 s each on 8 vCPUs (AMD EPYC)."]}